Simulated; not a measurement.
{"formula": "YNi2Si2", "space_group": "P4/nmm", "property": "electric field gradients and quadrupole couplings", "method": {"name": "r²SCAN", "program": "our DFT code", "known_error": "In our tests on 74 crystals, 83 quadrupole couplings of various elements lay typically 10% from the measured ones, and within 25% four times in five, though small ones can be far off."}, "notes": ["The gradients are for atoms at rest. Vzz is the tensor's principal value of largest size. A coupling is the size of eQVzz/h, for the isotope's tabulated quadrupole moment Q (Stone, IAEA, INDC(NDS)-0833, 2021). A site's number counts its element's sites in the structure's order."], "caution": "Some of these results are doubtful; see the notes after them.", "values": {"sites": {"Y": {"Vzz_1e21_V_per_m2": 2.92, "asymmetry": 0.0}, "Ni1": {"Vzz_1e21_V_per_m2": -0.82, "asymmetry": 0.0, "Vzz_axis": "along c", "isotope": "61Ni", "quadrupole_coupling_size_MHz": 3.2, "highest_NQR_line_MHz": 1.6}, "Ni2": {"Vzz_1e21_V_per_m2": 0.03}, "Si1": {"Vzz_1e21_V_per_m2": -3.23, "asymmetry": 0.0}, "Si2": {"Vzz_1e21_V_per_m2": 0.31, "asymmetry": 0.0}}}, "structure": {"origin_choice": 2, "cell": {"a": 3.93, "c": 9.486}, "sites": [["Y", "2c", 0.25, 0.25, 0.2506], ["Ni", "2a", 0.75, 0.25, 0], ["Ni", "2c", 0.25, 0.25, 0.626], ["Si", "2b", 0.75, 0.25, 0.5], ["Si", "2c", 0.25, 0.25, 0.8711]], "relaxed_in": "r²SCAN", "starting_structure": "a calculated one from the Alexandria database"}, "ground_state": {"method": "r²SCAN", "program": "our DFT code", "energy_above_hull_meV_per_atom": 0, "magnetic_order": "none"}, "notes_on_the_results": {"notes": ["By Löwdin's projections, Ni1's d orbitals hold 8.87 electrons, and dxy + dx²−y² − (dxz + dyz)/2 − dz² is −0.02, with z along the axis of Vzz; Ni2's d orbitals hold 8.89 electrons, and dxy + dx²−y² − (dxz + dyz)/2 − dz² is −0.03, with z along the axis of Vzz. These counts move charge from anions to cations, so they compare only between sites with like neighbours, and to about 0.03 electron. A positive imbalance makes Vzz more positive, but uneven p orbitals, which aren't counted, often outweigh it.", "The gradient at Ni1 and Ni2 is less sure than the known error says. In our repeats of gradients over 0.3 × 10²¹ V/m² that passed our other checks, our DFT code's and VASP's sizes differed by over a quarter at 17 of 48 sites of Ni and 12 of 44 of Ir, against 4% of all others.", "At Y, Si1 and Si2, a coarser mesh of k-points may change the gradient by up to a quarter, or by 0.04 × 10²¹ V/m² where it is small.", "At Ni2 the asymmetry comes out as 0.00, with Vzz along c (towards a neighbouring Si), and 61Ni's coupling and highest NQR line as 0.104 and 0.052 MHz. Only Vzz is given as a value, and it shows only that the gradient is near zero, since in a metal so small a one may be mostly the k-mesh's noise."]}, "run_times": {"this_property": ["Our DFT code, r²SCAN single point with electric field gradients (10 atoms, 2,700 k-points): 19 s on 16 vCPUs (AMD EPYC).", "Our DFT code, r²SCAN single point with electric field gradients (10 atoms, 1,280 k-points): 32 s on 4 vCPUs (AMD EPYC).", "Our DFT code, r²SCAN single point (10 atoms, 588 k-points): 24 s on 4 vCPUs (AMD EPYC).", "Together these used 8.8 vCPU-minutes."]}}